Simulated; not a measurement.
{"formula": "YPd2Ga3", "space_group": "P6/mmm", "property": "relaxed structure and formation energy", "method": {"name": "r²SCAN", "program": "dft", "known_error": "On alloys and other crystals with few anions or none in our tests, it missed measured formation enthalpies by 0.05 eV per atom and volumes by 1.5% on average. Its competing phases and elements may have used one too. Put on one zero, their energies agreed within 0.13 meV per atom in nine of ten, but about one magnetic run in fifty ended in another state."}, "notes": ["A learned potential took the relaxation's first steps, and DFT finished it. No distortion of lower symmetry was looked for, except any that an order of spins or orbitals brings, so the crystal may be unstable against one.", "The hull is built from a list of measured and predicted phases of these elements, in the same method. Most of those were relaxed by a learned potential and then loosely by DFT, which in a few left the potential's cell as it was.", "In our tests the cohesive energies of 22 transition metals missed by 0.4 eV per atom on average, and a compound carries its elements' errors in proportion.", "The states at the Fermi level are averaged over about 0.1 eV.", "The formation energy is relative to hcp Y (ferromagnetic in r²SCAN, unlike the real metal; the moments lower that metal by about 40 meV per Y atom), fcc Pd (ferromagnetic in r²SCAN, unlike the real metal; the moments lower that metal by about 10 meV per Pd atom) and α-Ga.", "Our list of phases has no other structure of this formula, so none was compared."], "structure": {"cell": {"a": 5.308, "c": 4.245}, "sites": [["Y", "1a", 0, 0, 0], ["Pd", "2c", "1/3", "2/3", 0], ["Ga", "3g", 0.5, 0, 0.5]], "relaxed_in": "r²SCAN", "before_relaxation": {"source": "a calculated one from the Alexandria database", "space_group": "P6/mmm", "cell": {"a": 5.378, "c": 4.252}, "sites": [["Y", "1a", 0, 0, 0], ["Pd", "2c", "1/3", "2/3", 0], ["Ga", "3g", 0.5, 0, 0.5]]}}, "values": {"formation_energy_eV_per_atom": -0.786, "energy_above_hull_meV_per_atom": 7, "cohesive_energy_eV_per_atom": 4.26, "band_gap_eV": 0.0, "states_at_fermi_level_per_eV_per_atom": 0.32, "unenhanced_sommerfeld_coefficient_mJ_per_K2_per_mol_of_atoms": 0.76, "density_g_per_cm3": 8.19, "volume_Å3_per_atom": 17.26, "magnetic_order": "none", "dimensions_of_bonding": 3, "is_polar": false, "nearest_neighbours_Å": {"Pd–Ga": 2.62, "Y–Pd": 3.06}, "neighbours": {"Y": "6 Pd at 3.06 Å and 12 Ga at 3.40 Å", "Pd": "6 Ga at 2.62 Å, 3 Y at 3.06 Å and 3 Pd at 3.06 Å", "Ga": "4 Pd at 2.62 Å, 4 Ga at 2.65 Å and 4 Y at 3.40 Å [icosahedron]"}, "lowest_mixture_of_other_formulas": [{"formula": "Y2Pd3Ga5", "space_group": "Ibam", "share_of_atoms": 0.833, "formation_energy_eV_per_atom": -0.82, "structure_is_from": "Alexandria"}, {"formula": "PdGa", "space_group": "P2_13", "share_of_atoms": 0.167, "formation_energy_eV_per_atom": -0.656, "structure_is_from": "the Materials Project"}], "energy_above_that_mixture_meV_per_atom": 7}, "notes_on_the_results": {"notes": ["The relaxed crystal is itself among the listed phases, one built by analogy with a form of CePd₂Ga₃.", "No lower state came from starting with parallel spins."]}, "run_times": {"relaxation_and_ground_state": ["The learned potential PET-MAD, first guess at the structure, which DFT may not use (6 atoms): 13 s on 4 vCPUs (Intel Xeon).", "r²SCAN single point, 5 runs (6 atoms): from 6 s (392 k-points, light settings) to 16 s (1,200 k-points) on 4 vCPUs (AMD EPYC), summing to 53 s.", "r²SCAN relaxation (6 atoms, 441 k-points, 5 steps): 12 s on 4 vCPUs (AMD EPYC).", "r²SCAN relaxation (6 atoms, 1,200 k-points, 4 steps): 7 s on 16 vCPUs (AMD EPYC).", "r²SCAN single point with band energies (6 atoms, 576 k-points, bands at 192 k-points): 16 s on 4 vCPUs (AMD EPYC).", "Together these used 8.1 vCPU-minutes."]}}